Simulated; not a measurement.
{"formula": "Bi(TeO3)F", "space_group": "P2_1/m", "property": "orbital make-up of the electronic states", "method": {"name": "r²SCAN, with Löwdin's projections of the states", "program": "our DFT code", "known_error": "In our tests on 61 crystals, our DFT code and VASP agreed within 0.05 eV on a centre and 1 point on a share nine times in ten, but another choice of orbitals often changes a share by 10 to 60% of itself, and typically moves a centre by 0.1 eV, or by 0.3 for an early metal's d and 0.7 for a metal's p."}, "notes": ["Our DFT code projects the states on free atoms' orbitals, made orthogonal by Löwdin's method, and our own script averages over energy, so counts and shares are approximate.", "A shell's centre is the mean energy of the middle 80% of its filled states, over all its element's atoms, and its marks are the means around their 10% and 90% points. Its count includes its share of the bonds, so a formally empty shell has one too.", "What a shell has below the lowest energy that is counted, as in the 2s bands of N, O and F, is left out, so its count can be short.", "Energies are from the valence-band top, and states are counted down to −12 eV, or −17 for Bi 6s and Te 5s. A shell may have gaps between its marks, so its centre is a mean and needn't be a level. Weight in a distant band can pull a mark far out, and the centre too.", "The shares of the highest filled and the lowest empty state are means over any states that are degenerate with them. Those within 0.3 eV can differ, since a flatter band nearby can outweigh that state.", "The rest of the states lies in shells that aren't named, such as most elements' outer s, or in no orbital, as between the atoms.", "These states are calculated without spin–orbit coupling, which would split Bi 6p and Te 5p.", "The remaining notes are on the crystal's structure and ground state.", "With spin–orbit coupling a gap in r²SCAN is usually too narrow, so it needn't be nearer the real one than the gap without."], "structure": {"cell": {"a": 4.567, "b": 7.241, "c": 6.779, "beta": 87.87}, "sites": [["Bi", "2e", 0.1035, 0.25, 0.1387], ["Te", "2e", 0.7941, 0.25, 0.6446], ["O", "2e", 0.114, 0.25, 0.4638], ["O", "4f", 0.0766, 0.5668, 0.1848], ["F", "2e", 0.6337, 0.25, 0.1998]], "relaxed_in": "r²SCAN", "starting_structure": "a calculated one, made by putting other elements into a structure from the Materials Project or the Crystallography Open Database and relaxing it with the learned potential PET-OMat"}, "values": {"filled_shells": {"Bi 6s": {"electrons_per_atom": 1.8, "centre_eV": -7.78, "lower_mark_eV": -10.5, "upper_mark_eV": -0.8}, "Bi 6p": {"electrons_per_atom": 1.2, "centre_eV": -3.94, "lower_mark_eV": -5.8, "upper_mark_eV": -1.4}, "Te 5s": {"electrons_per_atom": 1.3, "centre_eV": -7.92, "lower_mark_eV": -10.4, "upper_mark_eV": -1.0}, "Te 5p": {"electrons_per_atom": 1.9, "centre_eV": -3.96, "lower_mark_eV": -5.7, "upper_mark_eV": -1.3}, "O 2p": {"electrons_per_atom": 5.0, "centre_eV": -2.42, "lower_mark_eV": -5.9, "upper_mark_eV": -0.7}, "F 2p": {"electrons_per_atom": 5.6, "centre_eV": -3.52, "lower_mark_eV": -5.3, "upper_mark_eV": -2.3}}, "shares_within_0.3_eV_of_the_valence_band_top_percent": {"O 2p": 70, "Bi 6s": 11, "Te 5s": 5, "F 2p": 5, "Te 5p": 4, "Bi 6p": 2, "the rest": 3}, "shares_within_0.3_eV_of_the_conduction_band_bottom_percent": {"Te 5p": 53, "O 2p": 15, "Bi 6p": 13, "F 2p": 1, "the rest": 17}, "shares_of_the_highest_filled_state_percent": {"O 2p": 68, "Bi 6s": 12, "Te 5s": 5, "F 2p": 5, "Bi 6p": 4, "Te 5p": 3, "the rest": 2}, "shares_of_the_lowest_empty_state_percent": {"Te 5p": 58, "O 2p": 17, "Bi 6p": 7, "the rest": 18}}, "ground_state": {"method": "r²SCAN", "program": "our DFT code", "energy_above_hull_meV_per_atom": 35, "magnetic_order": "none"}, "notes_on_the_results": {"notes": ["The remaining notes are on the crystal's structure and ground state.", "The crystal lies 35 meV per atom above another structure of this formula, one built by analogy with a form of BiSeO₃F, in space group Pca2_1.", "Without spin–orbit coupling, a wide gap in r²SCAN of an oxide of Bi is typically within about 10% of the measured edge of absorption."]}, "run_times": {"this_property": ["Our DFT code, r²SCAN single point with density of states (12 atoms, 96 k-points, 768-point k-mesh for the density of states): 19 s on 16 vCPUs (AMD EPYC)."]}}